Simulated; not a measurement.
{"formula": "C18H32Cl2N12O4Zn", "space_group": "P-1", "property": "effective masses", "method": {"name": "r²SCAN+rVV10 without spin–orbit coupling or phonons, as the bare bands' conductivity masses, averaged over each edge's carriers at 300 K", "program": "The DFT code and BoltzTraP2 26.3.1"}, "notes": ["A carrier's mass is the harmonic mean over directions.", "The distance to the next band is the least at one k-point, among the states within 0.1 eV of the edge.", "A density-of-states mass gives the effective density of states at 300 K, and can lie under the conductivity mass where a band isn't parabolic.", "Coordinates of k are in the reciprocal axes of the conventional cell.", "The remaining notes are on the crystal's structure and ground state.", "In a crystal of molecules, the gap in r²SCAN+rVV10 was typically 35 to 45% narrower than by G₀W₀ in our tests."], "caution": "Some of these results are doubtful; see the notes after them.", "structure": {"cell": {"a": 8.439, "b": 8.301, "c": 10.727, "alpha": 71.99, "beta": 80.18, "gamma": 67.61}, "sites": [["Zn", "1a", 0, 0, 0], ["C", "2i", 0.1082, 0.4823, 0.7666], ["C", "2i", 0.1297, 0.3329, 0.8715], ["C", "2i", 0.0695, 0.6514, 0.2389], ["C", "2i", 0.1628, 0.0775, 0.2116], ["C", "2i", 0.2538, 0.9153, 0.7613], ["C", "2i", 0.3046, 0.6679, 0.9176], ["C", "2i", 0.3124, 1.0443, 0.2638], ["C", "2i", 0.3641, 0.9022, 0.1105], ["C", "2i", 0.4202, 0.6295, 0.815], ["O", "2i", 0.0353, 0.8076, 0.5243], ["O", "2i", 0.3432, 0.6489, 0.4068], ["N", "2i", -0.0182, 0.7503, 0.133], ["N", "2i", 0.0187, 0.5097, 0.3013], ["N", "2i", 0.2017, 0.8472, 0.883], ["N", "2i", 0.196, 0.9882, 0.116], ["N", "2i", 0.3845, 0.7876, 0.717], ["N", "2i", 0.4387, 0.9342, 0.1975], ["H", "2i", 0.0289, 0.081, 0.5355], ["H", "2i", 0.035, 0.1588, 0.2371], ["H", "2i", 0.1707, 0.5805, 0.7342], ["H", "2i", 0.0636, 0.4117, 0.3846], ["H", "2i", 0.1463, 0.762, 0.4767], ["H", "2i", 0.2134, 0.2828, 0.9511], ["H", "2i", 0.1674, 0.6789, 0.2728], ["H", "2i", 0.2033, 0.054, 0.7039], ["H", "2i", 0.2868, 0.5792, 1.0121], ["H", "2i", 0.3588, 0.5219, 0.4509], ["H", "2i", 0.3384, 0.0849, 0.3421], ["H", "2i", 0.4342, 0.8189, 0.0453], ["H", "2i", 0.4371, 0.1284, 0.7786], ["H", "2i", 0.4385, 0.6741, 0.4268], ["H", "2i", 0.4521, 0.8031, 0.6273], ["H", "2i", 0.5193, 0.5068, 0.8009], ["Cl", "2i", 0.3534, 0.256, 0.5248]], "relaxed_in": "r²SCAN+rVV10", "starting_structure": "a measured one from the Crystallography Open Database"}, "values": {"electron_mass_mₑ": 2.3, "electron_masses_by_direction_mₑ": {"at 11° from the normal to the bc plane": 1.4, "at 10° from b": 2.0, "at 2° from the normal to the ab plane": 14}, "electron_density_of_states_mass_mₑ": 2.5, "effective_density_of_conduction_states_at_300_K_per_cm3": 9.6e+19, "conduction_bottom_at": "zone-boundary point k = (0, 0, 0.5)", "distance_to_the_next_conduction_band_eV": 0.24, "hole_mass_mₑ": 14, "hole_masses_by_direction_mₑ": {"at 6° from a": 8.9, "at 11° from the normal to the ac plane": 17, "at 8° from the normal to the ab plane": 26}, "hole_density_of_states_mass_mₑ": 9.8, "effective_density_of_valence_states_at_300_K_per_cm3": 7.7e+20, "valence_top_at": "zone-boundary point k = (0, 0.5, 0.5)", "distance_to_the_next_valence_band_eV": 0.0}, "ground_state": {"method": "r²SCAN+rVV10", "program": "dft", "energy_above_hull_meV_per_atom": 160, "magnetic_order": "none"}, "notes_on_the_results": {"notes": ["The remaining notes are on the crystal's structure and ground state.", "The crystal's relaxation moved far from the starting structure.", "Its volume ends 9% smaller and its cell's b ends 9% shorter than in the measured structure from which it began. The calculation leaves out thermal and zero-point expansion."], "on_the_method": {"known_error": "We have no test on crystals of molecules or on bands as narrow as its holes', whose masses depend strongly on the functional, and whose real carriers often hop as small polarons."}}, "run_times": {"this_property": ["r²SCAN+rVV10 single point with band energies, 5 runs (69 atoms, 18 k-points): from 39 s (bands at 51 k-points) to 91 s (bands at 320 k-points) on 16 vCPUs (Intel Xeon), summing to 5.6 min.", "BoltzTraP2, band interpolation and Boltzmann transport (69 atoms, 12 bands, 381 irreducible k-points): 5 s on 4 vCPUs (AMD EPYC).", "Together these used 89 vCPU-minutes."]}}